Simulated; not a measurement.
{"material": "amorphous SiO₂/largely crystalline HfO₂ with an oxide layer of 75% P and 25% Ti", "family": "dipole layers between amorphous silica and largely crystalline hafnia", "design": {"dopant": "P", "codopant": "Ti", "share": 25}, "added_cations_1e14_per_cm2": {"P": 5.44, "Ti": 1.81}, "method": "Learned potentials made this structure. NEP89 quenched the two films, and PET-MAD relaxed them, and then, with every mass set to 25 u, melted the middle of the stack at 5000 K, held it at 3200 K for 4.5 ps, cooled it to 1400 K in 9 ps and then to 100 K, and relaxed it. r²SCAN at 500 eV (PAW, Γ point, dipole correction) then relaxed it for up to 12 steps, towards 0.12 eV/Å. Atoms tagged 0 stayed where the potentials put them, and those tagged 2 moved as one body. The undoped stacks' and crystalline oxides' values were calculated beforehand in the DFT code, with the same PAW files. A threshold shift is the vacuum step of a blank, which is the same stack with a layer of HfO₂, less this stack's. Each film's order is measured by the strongest Bragg peak of its outermost 12 cations, which is 1 in a perfect crystal. With only that many atoms, even a glass has a sizeable peak by chance. They are mostly atoms that are held during the melt, so either film can be less ordered nearer the layer. A cell counts only if a chain of bonds to oxygen joins the silica to the hafnia. By our own rule, a bond is within 1.25 times the sum of two covalent radii, or 3.1 Å for Ag, Cd, Hg, Tl, Pb, Bi and Po. This test wasn't applied to the blank's cells, or to those of the check against measurements. In trials with P alone, no chain of bonds joined the silica to the hafnia in 3 of 16 cells. The shift of such a cell is that of two separate faces with the oxide between them, and not of a bonded gate stack.", "check_against_measurements": "This method missed its check: for six elements, differences between mean shifts were 0.32 V off, where 0.25 was allowed and predicting no change gives 0.44. That supports a large change's direction, and not its size. The other quantities are unchecked. No measured shift was compared for P. Measured with Ti alone, in other stacks: about +0.25 V for 1 nm of its oxide (Maeng et al., Applied Physics Letters 96, 082905, 2010).", "limits": "There is no silicon channel, gate metal or fixed charge, and the layer was put at the interface by hand. The potentials have no explicit long-range electrostatics. PET-MAD's energies favour large dipoles more than r²SCAN's do, so it probably exaggerates differences between layers. The slab's free faces can set its gap. The melt's height is fixed by an assumed volume for each oxide, which the added thickness mostly repeats.", "zero_of_the_shifts": "The blank only adds HfO₂ to HfO₂, which should shift nothing, yet its vacuum step lies 0.26 ± 0.05 V from that of the stack with no layer, for an unknown cause. So the zero of these shifts is unsure by about that much, and those from the blank were mostly more negative than the measured ones.", "threshold_shift_of_all_cells_V": {"mean": -0.419, "standard_error": 0.09, "cells": 112, "mean_from_the_stack_with_no_layer": -0.178}, "r2SCAN": {"vacuum_step_hafnia_less_silica_eV": -1.521, "slab_gap_eV": 3.184, "highest_filled_state_shares": {"O": 0.96, "Si": 0.0, "Hf": 0.04, "P": 0.0, "Ti": 0.0}, "lowest_empty_state_shares": {"O": 0.22, "Si": 0.01, "Hf": 0.01, "P": 0.0, "Ti": 0.75}, "threshold_shift_V": 0.244, "largest_force_left_eV_per_angstrom": 0.071, "dopants": {"P": {"effective_coordination_number": 3.93, "oxygen_bond_angstrom": 1.536, "share_of_its_oxygens_on_Si": 0.0, "share_of_its_oxygens_on_Hf": 0.73}, "Ti": {"effective_coordination_number": 4.11, "oxygen_bond_angstrom": 1.852, "share_of_its_oxygens_on_Si": 0.56, "share_of_its_oxygens_on_Hf": 0.11}}, "strongest_Bragg_peak_of_the_outermost": {"Hf": 1.0, "Si": 0.66}, "fewest_bonds_to_cut_to_part_the_films": 5, "Si_O_Si_bridges": 45, "oxygens_on_one_Si": 6, "O_O_bonds": 0}, "structure_from_the_learned_potentials": {"cell_angstrom": [10.5, 10.5, 30.0], "elements": "O O O O O O Si O Si Si Si O O O O O Si Si Si O O O O O O Si Si Si O O O Si O O O O Si O O O O Si O O O O Si Si O O Si Si O O Si O O O O O Si Si Si Si O O O Si O O O Si O O Hf O O Hf Hf Hf O O O Hf O O O O Hf O O O Hf O O Hf O O O O Hf O Hf O O Hf O O O O O O Hf Hf Hf O Hf Hf O O O Hf Hf O Hf O O O Hf O Hf O O O O O O O O Hf Hf O O Hf O P P O O P O O P O O O P Ti O P O O O O O O O O O O Ti", "tags": "010001100100101110101101100111011110100001101111011100001100000110101010222211121121122122122121222111221222211122111111122211121211212121222211111111111111111111111111111", "positions_angstrom": [[2.609, 7.785, 8.184], [5.986, 5.593, 11.561], [5.663, 5.964, 8.401], [4.306, 8.141, 6.236], [8.296, 1.01, 6.072], [7.924, 7.181, 12.199], [8.008, 0.24, 11.255], [8.242, 5.737, 7.396], [5.286, 4.387, 8.335], [9.004, 3.119, 11.262], [10.488, 8.053, 6.35], [6.395, 3.799, 7.325], [2.503, 1.873, 11.562], [2.153, 3.563, 5.616], [5.289, 3.811, 9.8], [1.169, 9.607, 9.518], [1.484, 3.142, 11.748], [8.825, 5.439, 5.91], [1.278, 8.081, 9.016], [3.838, 4.085, 7.673], [6.872, 10.29, 10.176], [1.337, 6.227, 12.566], [0.274, 1.742, 5.906], [7.691, 9.783, 12.549], [5.571, 8.111, 13.148], [6.728, 1.001, 6.403], [0.624, 3.317, 6.15], [3.993, 7.816, 13.397], [7.73, 6.58, 9.738], [9.509, 0.014, 10.641], [6.477, 1.127, 8.031], [5.682, 0.304, 9.194], [8.384, 4.59, 11.549], [4.649, 1.118, 10.159], [4.687, 3.207, 12.052], [6.797, 8.0, 7.42], [0.468, 3.184, 9.219], [1.538, 8.068, 5.832], [9.853, 0.628, 8.1], [2.889, 5.972, 6.161], [6.051, 10.086, 5.979], [2.38, 6.602, 11.379], [0.993, 1.67, 9.522], [4.785, 4.361, 5.256], [3.46, 9.063, 14.349], [1.36, 3.987, 10.326], [4.12, 1.746, 11.576], [0.109, 0.32, 9.486], [9.567, 6.902, 5.612], [9.402, 3.187, 9.672], [7.199, 8.305, 13.099], [7.538, 5.948, 11.242], [9.976, 4.324, 5.58], [4.895, 9.647, 8.3], [7.15, 6.618, 8.213], [6.222, 2.207, 5.419], [3.265, 7.858, 11.941], [1.358, 7.043, 10.222], [7.487, 4.775, 5.147], [0.604, 3.731, 7.704], [3.409, 4.463, 6.139], [5.507, 8.925, 6.982], [6.265, 3.812, 5.705], [4.829, 4.561, 11.171], [3.473, 5.442, 11.006], [0.049, 7.833, 8.002], [8.156, 3.539, 18.762], [2.859, 7.511, 6.6], [7.679, 8.06, 14.616], [9.984, 9.557, 6.001], [7.976, 1.866, 11.557], [9.77, 0.587, 6.493], [8.851, 3.665, 22.839], [1.858, 8.916, 22.846], [7.101, 10.329, 23.325], [3.601, 1.27, 24.853], [2.078, 1.097, 19.289], [4.405, 7.614, 21.106], [1.354, 9.572, 19.44], [5.353, 2.416, 24.427], [0.009, 2.872, 20.627], [0.337, 9.021, 15.461], [3.606, 8.961, 24.804], [7.637, 7.897, 16.515], [7.316, 9.051, 18.42], [1.854, 6.194, 23.036], [7.104, 6.52, 24.849], [0.617, 0.051, 21.073], [7.102, 5.079, 23.323], [1.853, 3.666, 22.842], [6.884, 10.3, 21.167], [5.356, 3.663, 22.84], [3.602, 10.328, 23.328], [6.234, 7.461, 20.586], [8.852, 8.914, 22.843], [3.201, 1.164, 17.657], [0.104, 6.52, 24.851], [5.351, 0.942, 23.039], [7.103, 1.271, 24.849], [1.643, 7.455, 16.942], [9.956, 0.146, 16.425], [0.532, 6.46, 15.007], [8.852, 2.417, 24.424], [3.604, 3.711, 24.798], [3.726, 2.411, 20.922], [1.855, 7.665, 24.429], [1.853, 0.943, 23.038], [0.102, 1.271, 24.851], [3.605, 6.518, 24.849], [4.584, 0.662, 16.016], [1.44, 1.453, 16.62], [3.745, 9.884, 21.195], [0.103, 10.33, 23.327], [3.603, 5.079, 23.323], [9.003, 4.143, 20.47], [9.704, 5.638, 19.083], [5.135, 0.884, 20.667], [3.627, 7.842, 17.349], [5.467, 8.562, 16.69], [0.025, 5.549, 21.226], [5.484, 4.057, 16.26], [5.354, 7.666, 24.425], [1.853, 2.416, 24.427], [0.102, 8.962, 24.802], [5.334, 4.031, 20.707], [3.917, 5.584, 21.201], [8.019, 10.095, 16.258], [8.853, 0.94, 23.036], [1.625, 1.9, 21.063], [5.351, 8.914, 22.84], [6.211, 10.459, 17.2], [7.163, 4.855, 21.173], [5.354, 6.191, 23.034], [2.744, 9.676, 17.743], [7.1, 8.962, 24.799], [3.808, 7.781, 19.258], [7.103, 3.713, 24.801], [1.106, 7.428, 19.766], [0.1, 3.713, 24.798], [0.103, 5.081, 23.324], [8.854, 7.666, 24.428], [8.854, 6.193, 23.037], [10.432, 9.9, 18.225], [7.659, 8.704, 20.315], [10.394, 1.456, 14.816], [8.098, 2.745, 17.478], [4.478, 4.428, 17.439], [2.374, 1.525, 14.378], [3.461, 6.441, 14.16], [0.414, 7.584, 16.035], [7.981, 3.756, 16.262], [6.853, 1.881, 17.421], [6.836, 4.768, 15.762], [9.578, 7.418, 16.815], [3.826, 5.748, 17.085], [2.146, 3.951, 12.969], [1.196, 2.152, 15.217], [1.869, 5.401, 14.055], [5.248, 4.539, 18.742], [10.361, 6.61, 20.079], [3.556, 3.214, 17.493], [6.969, 5.999, 16.676], [6.875, 4.933, 14.324], [10.402, 2.818, 12.086], [9.325, 7.672, 20.471], [9.341, 1.931, 17.298], [4.934, 0.522, 18.697], [1.252, 3.651, 15.287], [4.569, 0.739, 12.799], [6.359, 2.383, 20.479], [3.777, 0.346, 14.348]]}, "structure_after_r2SCAN": {"cell_angstrom": [10.5, 10.5, 30.0], "elements": "O O O O O O Si O Si Si Si O O O O O Si Si Si O O O O O O Si Si Si O O O Si O O O O Si O O O O Si O O O O Si Si O O Si Si O O Si O O O O O Si Si Si Si O O O Si O O O Si O O Hf O O Hf Hf Hf O O O Hf O O O O Hf O O O Hf O O Hf O O O O Hf O Hf O O Hf O O O O O O Hf Hf Hf O Hf Hf O O O Hf Hf O Hf O O O Hf O Hf O O O O O O O O Hf Hf O O Hf O P P O O P O O P O O O P Ti O P O O O O O O O O O O Ti", "tags": "010001100100101110101101100111011110100001101111011100001100000110101010222211121121122122122121222111221222211122111111122211121211212121222211111111111111111111111111111", "positions_angstrom": [[2.609, 7.785, 8.184], [6.03, 5.637, 11.613], [5.663, 5.964, 8.401], [4.306, 8.141, 6.236], [8.296, 1.01, 6.072], [8.018, 7.212, 12.229], [8.036, 0.284, 11.238], [8.242, 5.737, 7.396], [5.286, 4.387, 8.335], [9.024, 3.154, 11.258], [10.488, 8.053, 6.35], [6.395, 3.799, 7.325], [2.532, 1.944, 11.625], [2.153, 3.563, 5.616], [5.302, 3.861, 9.82], [1.185, 9.637, 9.48], [1.493, 3.216, 11.776], [8.825, 5.439, 5.91], [1.286, 8.103, 9.018], [3.838, 4.085, 7.673], [6.874, 10.317, 10.192], [1.492, 6.438, 12.673], [0.274, 1.742, 5.906], [7.788, 9.84, 12.549], [5.756, 8.174, 13.253], [6.728, 1.001, 6.403], [0.624, 3.317, 6.15], [4.171, 7.928, 13.447], [7.725, 6.61, 9.746], [9.53, 0.056, 10.626], [6.477, 1.127, 8.031], [5.68, 0.313, 9.2], [8.416, 4.629, 11.543], [4.655, 1.158, 10.168], [4.695, 3.28, 12.07], [6.797, 8.0, 7.42], [0.496, 3.202, 9.226], [1.538, 8.068, 5.832], [9.853, 0.628, 8.1], [2.889, 5.972, 6.161], [6.051, 10.086, 5.979], [2.497, 6.755, 11.44], [1.028, 1.689, 9.511], [4.785, 4.361, 5.256], [3.697, 9.196, 14.423], [1.385, 4.016, 10.327], [4.151, 1.808, 11.593], [0.131, 0.349, 9.472], [9.567, 6.902, 5.612], [9.428, 3.206, 9.672], [7.376, 8.366, 13.154], [7.577, 5.997, 11.264], [9.976, 4.324, 5.58], [4.895, 9.647, 8.3], [7.15, 6.618, 8.213], [6.222, 2.207, 5.419], [3.444, 7.983, 11.987], [1.441, 7.157, 10.297], [7.487, 4.775, 5.147], [0.604, 3.731, 7.704], [3.409, 4.463, 6.139], [5.507, 8.925, 6.982], [6.265, 3.812, 5.705], [4.86, 4.632, 11.187], [3.52, 5.542, 11.041], [0.049, 7.833, 8.002], [8.668, 3.814, 18.941], [2.859, 7.511, 6.6], [7.938, 8.236, 14.668], [9.984, 9.557, 6.001], [7.988, 1.906, 11.546], [9.77, 0.587, 6.493], [9.307, 4.057, 23.022], [2.314, 9.308, 23.029], [7.558, 10.722, 23.508], [4.058, 1.662, 25.036], [2.503, 1.45, 19.451], [4.933, 7.968, 21.287], [1.715, 9.944, 19.63], [5.809, 2.809, 24.61], [0.487, 3.299, 20.833], [0.754, 9.295, 15.569], [4.063, 9.353, 24.988], [7.986, 8.17, 16.582], [7.679, 9.369, 18.541], [2.311, 6.586, 23.22], [7.56, 6.913, 25.032], [1.036, 0.465, 21.268], [7.559, 5.472, 23.506], [2.31, 4.058, 23.025], [7.344, 10.661, 21.328], [5.812, 4.055, 23.023], [4.059, 10.721, 23.511], [6.79, 7.84, 20.836], [9.309, 9.306, 23.026], [3.614, 1.414, 17.811], [0.561, 6.912, 25.034], [5.808, 1.334, 23.222], [7.56, 1.663, 25.032], [2.047, 7.74, 17.052], [10.332, 0.393, 16.541], [0.873, 6.703, 15.167], [9.308, 2.81, 24.607], [4.061, 4.104, 24.982], [4.189, 2.753, 21.104], [2.312, 8.057, 24.612], [2.31, 1.336, 23.221], [0.559, 1.664, 25.034], [4.061, 6.911, 25.032], [4.935, 0.85, 16.109], [1.876, 1.631, 16.73], [4.211, 10.215, 21.349], [0.56, 10.723, 23.51], [4.06, 5.472, 23.506], [9.45, 4.535, 20.643], [10.1, 6.067, 19.277], [5.59, 1.219, 20.808], [4.038, 8.092, 17.547], [5.837, 8.823, 16.817], [0.476, 5.968, 21.404], [5.909, 4.314, 16.434], [5.81, 8.058, 24.608], [2.31, 2.809, 24.61], [0.559, 9.354, 24.985], [5.78, 4.367, 20.886], [4.401, 5.943, 21.395], [8.396, 10.345, 16.341], [9.309, 1.333, 23.22], [2.078, 2.283, 21.233], [5.808, 9.306, 23.023], [6.597, 10.746, 17.307], [7.612, 5.207, 21.351], [5.81, 6.584, 23.217], [3.15, 9.917, 18.043], [7.557, 9.355, 24.982], [4.417, 8.006, 19.418], [7.56, 4.106, 24.984], [1.601, 7.773, 19.895], [0.557, 4.105, 24.981], [0.559, 5.473, 23.507], [9.31, 8.058, 24.611], [9.31, 6.585, 23.22], [10.808, 10.228, 18.376], [8.143, 9.115, 20.424], [10.791, 1.718, 14.951], [8.553, 3.014, 17.662], [4.889, 4.687, 17.599], [2.754, 1.723, 14.472], [3.662, 6.531, 14.171], [0.807, 7.861, 16.164], [8.406, 4.026, 16.452], [7.31, 2.14, 17.632], [7.26, 5.02, 15.932], [9.947, 7.754, 16.922], [4.234, 6.004, 17.235], [2.09, 4.075, 12.991], [1.616, 2.364, 15.348], [2.043, 5.557, 14.123], [5.652, 4.812, 18.905], [10.822, 7.016, 20.253], [3.977, 3.464, 17.648], [7.387, 6.264, 16.826], [7.308, 5.161, 14.49], [10.416, 2.847, 12.08], [9.867, 8.159, 20.638], [9.787, 2.196, 17.428], [5.367, 0.847, 18.831], [1.718, 3.858, 15.464], [4.704, 0.816, 12.802], [6.806, 2.725, 20.653], [4.086, 0.471, 14.439]]}, "notes_on_the_results": {"note": "This is one small cell. Its step scatters from cell to cell by 0.6 to 1.2 V, depending on the layer, so only the mean of many is a prediction. A state's shares are as the DFT code divides it among the atoms, and another division would give other shares. In 32 of the 112 cells in the mean, cutting 3 bonds or fewer would part the two films. The other 80 have a mean shift of −0.44 ± 0.11 V."}, "run_times": ["melt and quench of 2 cells with the learned potential PET-MAD, 64 runs (171 atoms): 2,286 to 6,537 s each on 4 vCPUs (AMD EPYC, Intel Xeon).", "r²SCAN relaxation, 127 runs (171 atoms): 95 to 1,172 s each on 16 vCPUs (AMD EPYC, Intel Xeon).", "HSE06 single point, 3 runs (171 atoms): 509 to 821 s each on 16 vCPUs (AMD EPYC, Intel Xeon)."]}